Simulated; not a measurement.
{"formula": "PdIn6Sb2", "space_group": "P-62m", "property": "electric field gradients and quadrupole couplings", "method": {"name": "r²SCAN+rVV10", "program": "our DFT code", "known_error": "In our tests on 74 crystals, 83 quadrupole couplings of various elements lay typically 10% from the measured ones, and within 25% four times in five, though small ones can be far off."}, "notes": ["The gradients are for atoms at rest. Vzz is the tensor's principal value of largest size. A coupling is the size of eQVzz/h, for the isotope's tabulated quadrupole moment Q (Stone, IAEA, INDC(NDS)-0833, 2021). A site's number counts its element's sites in the structure's order.", "Spin–orbit coupling is left out, which can move the gradients at and beside In and Sb. In our tests it moved some heavy elements' by next to nothing, and Bi's in Bi₂Se₃ by over half.", "The gradient at Pd is what is left of large parts that cancel. In our repeats of gradients over 0.3 × 10²¹ V/m² that passed our other checks, our DFT code's and VASP's sizes differed by over a quarter at 3 of 36 sites of Pd and 12 of 55 of Pt.", "At Pd, In1 and In2, a coarser mesh of k-points may change the gradient by up to a quarter, or by 0.04 × 10²¹ V/m² where it is small."], "structure": {"cell": {"a": 7.801, "c": 4.276}, "sites": [["Pd", "1a", 0, 0, 0], ["In", "3f", 0.3735, 0, 0], ["In", "3g", 0.7605, 0, 0.5], ["Sb", "2d", "1/3", "2/3", 0.5]], "relaxed_in": "r²SCAN+rVV10", "starting_structure": "a calculated one from the Alexandria database"}, "values": {"sites": {"Pd": {"Vzz_1e21_V_per_m2": 2.32, "asymmetry": 0.0, "isotope": "105Pd", "quadrupole_coupling_size_MHz": 37.0, "highest_NQR_line_MHz": 11.1}, "In1": {"Vzz_1e21_V_per_m2": -8.19, "asymmetry": 0.46, "isotope": "115In", "quadrupole_coupling_size_MHz": 153, "highest_NQR_line_MHz": 25.0}, "In2": {"Vzz_1e21_V_per_m2": 4.9, "asymmetry": 0.76, "isotope": "115In", "quadrupole_coupling_size_MHz": 91.5, "highest_NQR_line_MHz": 14.5}, "Sb": {"Vzz_1e21_V_per_m2": -8.72, "asymmetry": 0.0, "Vzz_axis": "along c", "isotope": "121Sb", "quadrupole_coupling_size_MHz": 115, "highest_NQR_line_MHz": 34.4}}}, "ground_state": {"method": "r²SCAN+rVV10", "program": "our DFT code", "energy_above_hull_meV_per_atom": 123, "magnetic_order": "none"}, "notes_on_the_results": {"notes": ["By Löwdin's projections, Sb's p orbital along the axis of Vzz holds 1.17 electrons, and the two across it 1.06 each on average. These counts move charge from anions to cations, so they compare only between sites with like neighbours, and to about 0.03 electron. In our tests an imbalance of under 0.2 electron followed the gradient poorly."]}, "run_times": {"this_property": ["Our DFT code, r²SCAN+rVV10 single point with electric field gradients, 2 runs (9 atoms): 27 s (2,299 k-points) and 30 s (960 k-points) on 16 vCPUs (Intel Xeon).", "Our DFT code, r²SCAN+rVV10 single point (9 atoms, 588 k-points): 69 s on 4 vCPUs (Intel Xeon).", "Together these used 20 vCPU-minutes."]}}